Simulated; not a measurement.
{"material": "amorphous Si₅₀K₃₀P₂₀ oxide", "nominal_atomic_percent": {"K": 11.32, "O": 62.26, "P": 7.55, "Si": 18.87}, "how_its_cells_were_made": "The learned potential PET-MAD-S 1.6 cooled 6 melts of about 100 atoms (starting temperature 3200 to 4400 K) at 70 to 97 K/ps, with its pressure corrected to DFT's, to 45% of their starting temperature, and then to 300 K in a few ps. VASP, in r²SCAN+rVV10 without spin, then relaxed each glass's atoms and volume at 0 K. Springs kept the hot anions from pairing. So fast a quench leaves more disorder than a real glass has, and the composition may really crystallise or unmix.", "cell": "Number 5 of 6. One cell's values scatter about the glass's.", "atoms_in_the_cell": {"K": 12, "O": 64, "P": 8, "Si": 19}, "structure": {"method": "A learned potential's quench, last relaxed in r²SCAN+rVV10 by our DFT code.", "cubic_cell_side_angstrom": 11.85, "positions_angstrom": {"K": [[6.89, 1.39, 0.06], [0.8, 7.04, 1.26], [10.04, 0.44, 4.34], [4.23, 0.87, 8.99], [0.58, 6.18, 7.53], [9.56, 3.73, 1.46], [2.06, 11.02, 3.69], [9.8, 3.69, 7.28], [7.0, 9.35, 4.51], [1.44, 2.32, 0.29], [8.66, 5.83, 10.07], [5.88, 5.54, 1.19]], "O": [[4.5, 7.94, 1.8], [8.08, 8.68, 1.8], [2.12, 5.47, 9.42], [9.63, 6.59, 7.7], [7.03, 3.3, 1.67], [7.88, 10.75, 0.13], [8.38, 6.1, 0.96], [10.25, 5.3, 4.51], [4.47, 0.92, 11.64], [2.66, 8.8, 0.07], [7.72, 10.19, 9.37], [10.09, 10.33, 1.4], [1.7, 1.51, 9.45], [0.83, 11.33, 8.18], [2.56, 0.08, 1.28], [10.05, 7.23, 2.78], [5.31, 8.34, 11.3], [0.42, 9.46, 0.22], [10.05, 10.04, 10.61], [5.31, 5.69, 6.21], [3.07, 10.01, 7.81], [5.59, 9.72, 7.96], [8.88, 7.41, 5.21], [3.91, 4.04, 10.59], [1.39, 9.17, 9.61], [7.75, 8.56, 7.22], [2.83, 5.97, 5.29], [8.85, 0.56, 10.19], [0.22, 4.11, 5.76], [2.65, 3.72, 3.8], [10.59, 1.69, 11.68], [3.85, 1.38, 4.31], [4.57, 10.45, 0.87], [2.0, 4.96, 0.09], [7.64, 2.7, 4.22], [9.5, 2.96, 9.76], [11.77, 10.39, 4.93], [5.83, 5.6, 10.05], [6.18, 3.08, 10.05], [8.01, 11.15, 2.88], [0.65, 11.39, 10.67], [11.19, 3.2, 3.5], [6.05, 1.03, 5.46], [10.17, 9.1, 6.72], [6.65, 3.37, 6.57], [0.86, 8.89, 6.99], [4.12, 8.09, 6.38], [4.78, 7.22, 4.09], [2.62, 8.5, 3.44], [8.61, 1.52, 6.39], [5.9, 1.19, 2.95], [11.07, 1.03, 9.24], [5.23, 3.58, 3.65], [4.77, 4.19, 8.29], [6.61, 7.72, 9.39], [3.05, 6.13, 2.71], [3.82, 6.46, 11.05], [0.69, 5.36, 3.61], [4.06, 3.36, 6.0], [4.11, 7.73, 8.91], [10.17, 7.94, 0.31], [3.02, 10.94, 10.85], [4.93, 10.97, 4.18], [11.48, 7.66, 5.01]], "P": [[5.24, 4.18, 9.78], [3.66, 7.57, 3.03], [2.8, 5.31, 10.73], [3.64, 11.64, 0.29], [0.68, 0.44, 9.43], [10.0, 1.67, 10.3], [5.23, 0.55, 4.21], [11.5, 4.33, 4.4]], "Si": [[4.21, 8.91, 0.46], [4.22, 8.88, 7.8], [1.48, 9.82, 8.14], [8.63, 10.82, 10.54], [5.13, 7.21, 10.1], [11.54, 9.14, 5.82], [9.16, 7.81, 6.83], [4.25, 6.72, 5.59], [8.45, 10.31, 1.65], [2.27, 5.28, 3.91], [10.68, 9.49, 0.16], [5.27, 4.15, 6.75], [6.97, 9.03, 8.54], [7.36, 2.11, 5.72], [3.94, 3.01, 4.44], [6.54, 2.75, 3.03], [10.17, 6.95, 4.36], [1.65, 9.92, 11.06], [9.07, 7.42, 1.45]]}}, "density": {"method": "The volume that VASP's r²SCAN+rVV10 gave after the learned potential's quench.", "known_error": "It was 4% from the measured density (root mean square) in 45 oxide glasses and dense films.", "g_per_cm3": 2.27}, "thermal_conductivity": {"method": "Calculated by the harmonic theory of Allen and Feldman, in r²SCAN+rVV10 without spin, by our plane-wave PAW DFT code. That relaxed the cell's atoms again at its volume, to 0.003 eV/Å, and found its force constants by perturbation theory, at 500 eV and Γ. They were interpolated to 4×4×4 wavevectors, with the long-ranged forces of the Born charges. A mode's diffusivity sums its couplings to the others by the heat flux, and we gave that sum's delta function a Gaussian's standard deviation of 1.3 meV, which is four spacings of the lower half of the modes. The modes have Bose–Einstein statistics, and the structure is frozen at every temperature. Anharmonicity, the long free paths of sound waves, any electrons' heat and a film's interfaces are left out.", "known_error": "It usually reads low, and it failed its check on films. For about 55 bulk oxide glasses at room temperature, it gave a median 0.8 of the measured value, and 0.65 to 1.1 for eight in ten. About a quarter of those were measured as diffusivities, which we multiplied by our own heat capacities. For 19 oxide and nitride films the median was 0.8 too, but that range was 0.5 to 1.6, and it predicted the changes between one laboratory's films no better than assuming none. In–Zn and In–Ga–Zn oxides read 0.45 to 0.75, and no oxide of Hf or Zr could be checked. Other temperatures are nearly unchecked, and the cold values can be much lower still, as Si₃N₄'s was at 100 K.", "cautions": ["Some of these results are doubtful; see the notes after them."], "at_300_k_w_per_m_k": 0.459, "along_x_y_and_z_at_300_k_w_per_m_k": [0.466, 0.351, 0.562], "by_temperature_w_per_m_k": {"100 K": 0.288, "150 K": 0.353, "200 K": 0.398, "250 K": 0.432, "300 K": 0.459, "400 K": 0.499, "500 K": 0.525, "600 K": 0.543}, "notes_on_the_results": {"cautions": ["In this cell, some interpolated modes away from Γ are imaginary, and are left out.", "In this cell, halving or doubling the Gaussian changes the value at 300 K by 10%."]}}, "dielectric_response": {"method": "Perturbation theory in r²SCAN+rVV10 by our DFT code, on a shifted 2×2×2 mesh, with the ions' part from the harmonic modes at Γ. One soft mode can dominate that part in a cell.", "known_error": "These weren't themselves checked against measurements. In 356 oxide cells both constants were a median 2% above those of a method in VASP, whose static constant erred by about 25% against measured oxides. That one was 1.6 to 1.8 times too high for five of nine films with much La or Zr, and only 0.4 to 0.6 of the four highest measured constants, those of Nb₂O₅, SrTa₂O₆, LaLuO₃ and a bismuth borate.", "electronic_dielectric_constant": 2.14, "static_dielectric_constant": 5.1, "mean_born_charges_e": {"K": 1.18, "O": -1.51, "P": 3.13, "Si": 3.04}}, "run_times": ["r²SCAN+rVV10 relaxation, perturbation theory with a field and Allen–Feldman sums in our DFT code (103 atoms): 589 s on 16 vCPUs (AMD EPYC)."]}